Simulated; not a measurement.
{"material": "rutile TiO₂ with 1 Mg for Ti and 2 F for O in 16 formula units, in the lowest arrangement found, stress-free", "wanted": "its permittivity, soft modes and gap, as a capacitor's dielectric", "series": ["rutile TiO₂ with 1 Mg for Ti in 16 formula units, made neutral, in the lowest arrangement found, stress-free: what makes it neutral changes", "rutile TiO₂ with n times 1 Mg for Ti and 2 F for O, in the lowest arrangement found, stress-free: the share changes", "rutile TiO₂ with 1 M for Ti and 2 F for O in 16 formula units, in the lowest arrangement found, stress-free: M changes"], "method": "Plane-wave PAW DFT in VASP 6.6.1 (a patched build, r10), at 0 K and without spin, in a neutral periodic cell, Ti₁₅MgO₃₀F₂. It has a cutoff of 600 eV, mostly the GW potentials, a correction for Pulay stress, and 8 k-points, moved a quarter of a step off Γ. The learned potential PET-MAD relaxed all 88 distinct arrangements of the added and missing atoms. It then searched for distortions from 222 shaken starts, and PBEsol relaxed its lowest 6 minima and went on from the lowest. The arrangements had two searches, of which the second and longer favoured symmetric ones, and replaced the first only if PBEsol put it 3 meV per formula unit lower. Each functional relaxed the atoms and the lattice itself, and went on downhill wherever a vibration at Γ was unstable, alone or with a strain, whose stiffness was taken from the learned potential. So only distortions with this cell's period were tried. Force constants are by central differences: along all 141 directions in PBEsol, and along the soft and polar ones (18 in r²SCAN+rVV10 and 21 in the LDA) in the others, with PBEsol's between the rest. Optical permittivities and Born charges are by perturbation theory, which VASP doesn't have for meta-GGAs. So each permittivity that is labelled r²SCAN+rVV10 has that functional's structure and forces, but PBEsol's optical part and Born charges on that structure. For fields of 1 MV/cm, the atoms are relaxed at fixed strain under the field's forces on their zero-field Born charges, with the symmetry that the field leaves. Gaps are on a finer mesh through Γ. A hybrid's is for the r²SCAN+rVV10 structure, as PBEsol's gap there plus the hybrid's change from it on a coarse mesh. The dielectric-dependent hybrid is PBE0 with its share of exact exchange set to 1 over PBEsol's mean optical permittivity there.", "definitions": "Permittivities are relative and at fixed strain, for one domain with classical ions at 0 K, and have no part from moving walls, hopping defects or carriers. a, b and c are the conventional axes of the ideal rutile structure, as this cell deforms them. Where it shears them, values along a, b and c are along the three perpendicular directions that lie nearest to them. A mean is a third of the trace. A numerical range is for every force constant being 0.1 eV/Å² stiffer or softer, and a permittivity is given as over a value where a direction that carries a dipole is too flat to resolve. The permittivity between two fields is the change in electric displacement over the change in field, each applied to the relaxed cell. An axis's soft mode is the lowest transverse vibration that gives at least a tenth of the ions' permittivity along it, or else the one that gives most. Where several give about a tenth, a slight change in the forces can change which that is. A negative frequency is an imaginary one. A polar distortion is one that allows a polarisation which the ions on their ideal sites wouldn't, and may be only a dopant's off-centring. Shifts are from the nearest ideal sites, less the anions' mean shift. Their polarisation has no part from the electrons, and includes that of the atoms that move around a dopant or vacancy, which isn't ferroelectricity. Space groups hold within 0.012 Å, and coordinations are Hoppe's effective ones. A cell's framework is the bonds of the cations on Ti's sites, up to 1.3 times each one's mean length. The cell counts as its phase while it keeps most of the ideal framework's bonds, gains few others, and keeps roughly its shape, so it may be tilted, distorted, or rebuilt around a dopant.", "known_errors": ["Against measurements, where the first method is judged by marks that were set beforehand. In these checks alone, a cell with any polar distortion counts as having a 1/ε of 0, since none of the measured crystals is ferroelectric.", "1/ε of rutile, anatase, SnO₂ and GeO₂ at room temperature, in r²SCAN+rVV10, PBEsol and the LDA: 7 values are off by a mean 27%, 31% and 21%, or with signs −23%, −31% and −19% (mark 20%). That misses.", "1/ε of rutile, titanates and BaZrO₃ under 50 K, in r²SCAN+rVV10, PBEsol and the LDA: 6 values are off by a mean 32%, 49% and 31%, or with signs −27%, −49% and −2.7% (mark 20%). That misses.", "1/ε between undoped oxides or their axes, in r²SCAN+rVV10, PBEsol and the LDA: 20 changes are off by 23%, 24% and 26% of their mean size (mark 50%); the sign is right in 20, 20 and 20 of 20 (mark 80%). That passes. Scored again afterwards, with each polar cell's own permittivity: 20 changes are off by 24%, 26% and 26% of their mean size; the sign is right in 20, 19 and 20 of 20.", "1/ε with doping or alloying, in rutile, perovskites and MgO, where Al in rutile has only a sign, in r²SCAN+rVV10, PBEsol and the LDA: 7 changes are off by 132%, 122% and 136% of their mean size (mark 50%); the sign is right in 8, 5 and 7 of 10 (mark 80%). That misses. Scored again afterwards, with each polar cell's own permittivity: 7 changes are off by 62%, 72% and 63% of their mean size; the sign is right in 8, 6 and 7 of 10.", "SrTiO₃'s permittivity between ±1 MV/cm at room temperature, from a fit that is probably extrapolated, and which of two directions in rutile a field lowers more, in r²SCAN+rVV10, PBEsol and the LDA: 1 value is off by 39%, 54% and 17%, or with signs 39%, 54% and 17% (mark 30%); the sign is right in 1, 1 and 1 of 1 (mark 100%). That misses.", "Undoped oxides' soft modes at room temperature, in r²SCAN+rVV10, PBEsol and the LDA: 11 values are off by a mean 17%, 27% and 15%, or with signs −14%, −27% and −9% (mark 15%). That misses.", "Undoped oxides' lattice constants at room temperature, in r²SCAN+rVV10, PBEsol and the LDA: 12 values are off by a mean 0.2%, 0.3% and 1.2%, or with signs −0.2%, −0.3% and −1.2% (mark 0.5%). That passes.", "Undoped oxides' optical permittivity, which for the first method is PBEsol's on its structure, in r²SCAN+rVV10, PBEsol and the LDA: 7 values are off by a mean 15%, 16% and 15%, or with signs 15%, 16% and 15% (mark 10%). That misses.", "Undoped oxides' gaps, mostly optical ones, in HSE06, the dielectric-dependent hybrid, r²SCAN+rVV10, PBEsol and the LDA: 18 values are off by a mean 8%, 6%, 29%, 42% and 40%, or with signs −2.6%, 3.0%, −29%, −42% and −40% (mark 10%); 11 changes are off by 38%, 20%, 38%, 48% and 43% of their mean size (mark 50%); the sign is right in 10, 11, 10, 9 and 10 of 11 (mark 80%). That passes.", "Undoped rutile TiO₂ is much too soft here. Its permittivity in r²SCAN+rVV10 is about 270 along a and 440 along c, against a measured 90 and 167 at room temperature, and 115 and 251 at 4 K (Samara and Peercy). So it probably turns polar too readily with strain or dopants. In PBEsol even the stress-free crystal distorts, by its vibration at (½, ½, ¼), which the real one doesn't.", "A ferroelectric cell's permittivity is that of one frozen domain. So a dopant or strain that makes it more polar can lower it here, and yet raise it at room temperature, by bringing the Curie point nearer. No such permittivity has a check against measurements.", "A finer k-mesh moved a soft mode's force constant by up to 0.1 eV/Å² in rutile, anatase and SrTiO₃, which is about 3% of a permittivity of 100, and 30% of one of 1,000. Equivalent axes can differ by as much. Four cases were repeated whole on finer meshes, which moved their gaps by under 1%.", "In the first 63 repeats in Quantum ESPRESSO, with other potentials, PBEsol's 1/ε differed by a median 3%. Soft crystals differed more: KTaO₃'s permittivity was about 330 here and 2,500 there, and BaO's 109 and 75.", "A doped cell is one arrangement, and not an average over them. So the arrangement, and the cell's shape, can decide the sign of a change, and of a trend with the share.", "The learned potential slightly favours polar forms. Of the first 135 cells that were searched again from another seed, two ended lower, by 1 and 4 meV per formula unit. "], "doubts": ["Some of these results are doubtful; see the notes after them."], "static_permittivity_along_a_b_c": {"r²SCAN+rVV10": [213, 213, 530], "PBEsol": [447, 447, 390], "LDA": [139, 139, 292]}, "mean_static_permittivity": {"r²SCAN+rVV10": 318, "PBEsol": 428, "LDA": 190}, "principal_static_permittivities": {"r²SCAN+rVV10": [183, 244, 530], "PBEsol": [304, 381, 600], "LDA": [135, 142, 292]}, "optical_permittivity_along_a_b_c": {"PBEsol on the r²SCAN+rVV10 structure": [6.61, 6.61, 8.02], "PBEsol": [6.56, 6.56, 7.96], "LDA": [6.65, 6.65, 8.05]}, "along b (the most polarisable axis in PBEsol)": {"static_permittivity's_numerical_range": {"r²SCAN+rVV10": [192, 244], "PBEsol": [339, 720], "LDA": [131, 148]}, "permittivity_between_fields_of_±1_MV_per_cm": {"r²SCAN+rVV10": 149, "PBEsol": 188, "LDA": 122}, "polarisation_gained_in_each_field_uC_per_cm2": {"r²SCAN+rVV10": [13.13, 13.13], "PBEsol": [16.75, 16.29], "LDA": [10.72, 10.72]}, "energy_stored_in_each_field_J_per_cm3": {"r²SCAN+rVV10": [5.66, 5.66], "PBEsol": [5.92, 5.91], "LDA": [5.03, 5.03]}}, "soft_mode_along_a_b_c_per_cm": {"r²SCAN+rVV10": [58, 58, 44], "PBEsol": [37, 37, 68], "LDA": [72, 72, 65]}, "its_share_of_the_ions'_permittivity": {"r²SCAN+rVV10": [0.39, 0.39, 0.68], "PBEsol": [0.59, 0.59, 0.12], "LDA": [0.27, 0.27, 0.49]}, "the_cell's_lowest_and_highest_optical_vibration_per_cm": {"PBEsol": [37, 809]}, "gap_eV": {"r²SCAN+rVV10": 2.34, "PBEsol": 2.01, "LDA": 1.96, "HSE06": 3.54, "dielectric-dependent hybrid": 3.26}, "dielectric-dependent_hybrid's_share_of_exact_exchange": 0.141, "space_group": {"r²SCAN+rVV10": "C2/m", "PBEsol": "Cm, with a polar distortion", "LDA": "C2/m"}, "a_b_c_A": {"r²SCAN+rVV10": [4.598, 4.598, 2.955], "PBEsol": [4.608, 4.608, 2.945], "LDA": [4.564, 4.564, 2.924]}, "angles_deg": {"r²SCAN+rVV10": [90.0, 90.0, 89.4], "PBEsol": [90.1, 90.1, 89.4], "LDA": [90.0, 90.0, 89.5]}, "volume_per_formula_unit_A3": {"r²SCAN+rVV10": 31.23, "PBEsol": 31.27, "LDA": 30.45}, "mean_polar_shift_of_Ti_along_a_b_c_A": {"r²SCAN+rVV10": [0.0, 0.0, 0.0], "PBEsol": [-0.001, -0.001, 0.019], "LDA": [0.0, 0.0, 0.0]}, "polarisation_of_the_ions'_shifts_by_formal_charges_uC_per_cm2": {"r²SCAN+rVV10": 0.0, "PBEsol": 3.8, "LDA": 0.0}, "what_explains_them_in_r²SCAN+rVV10": {"by_element": {"Ti": {"mean_bond_A": 1.947, "shortest_bond_A": 1.828, "coordination": 5.8, "largest_shift_A": 0.17, "mean_PBEsol_born_charge_along_a_b_c_e": [5.91, 5.91, 7.37]}, "Mg": {"mean_bond_A": 2.013, "shortest_bond_A": 2.007, "coordination": 6.0, "largest_shift_A": 0.0, "mean_PBEsol_born_charge_along_a_b_c_e": [2.52, 2.52, 2.53]}, "O": {"largest_shift_A": 0.06, "mean_PBEsol_born_charge_along_a_b_c_e": [-2.92, -2.92, -3.66]}, "F": {"largest_shift_A": 0.06, "mean_PBEsol_born_charge_along_a_b_c_e": [-1.69, -1.69, -1.56]}}, "framework's_bonds": {"ideal": 96, "lost": 0, "new": 0}, "valence_edge": {"over_the_mean_potential_at_the_oxygen_cores_eV": 122.7, "elements'_shares": {"O": 0.97}}, "conduction_edge": {"over_the_mean_potential_at_the_oxygen_cores_eV": 125.04, "elements'_shares": {"Ti": 0.96}}}, "changes": {"from": "rutile TiO₂, stress-free", "1000 over the mean static permittivity": {"r²SCAN+rVV10": 0.0, "PBEsol": 0.2, "LDA": 1.2, "methods_agree_on_the_sign": "too close to tell"}, "the permittivity between fields of ±1 MV/cm along the most polarisable axis": {"r²SCAN+rVV10": -155.0, "PBEsol": -227.0, "LDA": -150.0, "methods_agree_on_the_sign": "yes"}, "the gap, in eV": {"r²SCAN+rVV10": 0.13, "PBEsol": 0.14, "LDA": 0.12, "HSE06": 0.14, "dielectric-dependent hybrid": 0.26, "methods_agree_on_the_sign": "yes"}}, "second_code": {"method": "PBEsol in Quantum ESPRESSO 7.5, with PseudoDojo's norm-conserving potentials at 100 Ry, on VASP's PBEsol structure and k-points. It has its own optical permittivity, Born charges and forces, with the ions free only along VASP's responses to fields. A negative inverse means that this structure is unstable there.", "1000_over_each_principal_static_permittivity": {"VASP": [1.7, 2.6, 3.3], "Quantum ESPRESSO": [2.1, 2.9, 4.0]}, "mean_optical_permittivity": {"VASP": 7.02, "Quantum ESPRESSO": 6.93}, "its_pressure_less_VASP's_GPa": -0.5}, "r²SCAN+rVV10_structure": {"cell_A": [[4.618, 4.618, 5.905], [4.623, 4.623, -5.913], [-4.572, 4.577, -5.909]], "fractional_positions": {"Ti": "0.1250 0.3750 0.0000; 0.9956 0.0045 0.9940; 0.3774 0.1226 0.0047; 0.1250 0.8750 0.5000; 0.0142 0.5108 0.5000; 0.3832 0.6417 0.5000; 0.2358 0.2392 0.5000; 0.5079 0.0110 0.5000; 0.8668 0.1083 0.5000; 0.2544 0.7455 0.0060; 0.6250 0.8750 0.0000; 0.5016 0.4986 0.0060; 0.8726 0.6274 0.9953; 0.7484 0.2514 0.9940; 0.7421 0.7390 0.5000", "Mg": "0.6250 0.3750 0.5000", "O": "0.0957 0.0964 0.5000; 0.2220 0.2780 0.6940; 0.4720 0.0311 0.6940; 0.0280 0.4720 0.3060; 0.0963 0.5985 0.9976; 0.2780 0.2251 0.3060; 0.1537 0.1515 0.0024; 0.3471 0.3478 0.9992; 0.5987 0.0961 0.0024; 0.0253 0.9765 0.8017; 0.2752 0.7248 0.8003; 0.1543 0.6536 0.5000; 0.3479 0.8497 0.5000; 0.5264 0.4719 0.8017; 0.2247 0.7735 0.1983; 0.5945 0.6037 0.5000; 0.7810 0.2190 0.8120; 0.4690 0.5310 0.1880; 0.6555 0.1463 0.5000; 0.7236 0.2781 0.1983; 0.9748 0.0252 0.1997; 0.7226 0.7774 0.6953; 0.9720 0.5249 0.6940; 0.5274 0.9726 0.3047; 0.4021 0.9030 0.9992; 0.7780 0.7189 0.3060; 0.6513 0.6539 0.9976; 0.8479 0.8470 0.0008; 0.9029 0.4022 0.0008; 0.9021 0.9003 0.5000", "F": "0.3953 0.4036 0.5000; 0.8547 0.3464 0.5000"}}, "notes_on_the_results": {"doubts": ["In PBEsol a vibration that carries a dipole is so soft that the static permittivity along b (the most polarisable axis in PBEsol) is uncertain by more than 20%.", "The functionals differ more than twofold on the static permittivity along b (the most polarisable axis in PBEsol).", "The cell has a polar distortion in PBEsol but not in r²SCAN+rVV10 and the LDA, so their static permittivities lie on opposite sides of a polar instability.", "The two codes differ by over 25% on a principal 1/ε, since a mode so soft depends on the potentials.", "In PBEsol the cell is polar, so its permittivity may be a frozen ferroelectric's, and far from that at room temperature."]}, "run_times": ["a search with the learned potential PET-MAD, 3 runs (48 atoms): 211 to 371 s each on 16 vCPUs (AMD EPYC, Intel Xeon).", "a search with the learned potential PET-MAD, 3 runs (48 atoms): 213 to 410 s each on 32 vCPUs (AMD EPYC, Intel Xeon).", "PBEsol permittivity and Born charges by perturbation theory in Quantum ESPRESSO (48 atoms): 4,113 s on 32 vCPUs (AMD EPYC).", "PBEsol forces on displaced atoms in Quantum ESPRESSO, 3 runs (48 atoms): 859 to 1,925 s each on 32 vCPUs (AMD EPYC)."]}